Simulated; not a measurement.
{"formula": "Rb2SnBi", "space_group": "Pbcm", "property": "electric field gradients and quadrupole couplings", "method": {"name": "r²SCAN+rVV10", "program": "dft", "known_error": "In our tests on 74 crystals, 83 quadrupole couplings of various elements lay typically 10% from the measured ones, and within 25% four times in five, though small ones can be far off."}, "notes": ["The gradients are for atoms at rest. Vzz is the tensor's principal value of largest size. A coupling is the size of eQVzz/h, for the isotope's tabulated quadrupole moment Q (Stone, IAEA, INDC(NDS)-0833, 2021, and for Bi arXiv:2503.19488). A site's number counts its element's sites in the structure's order. The gradients are calculated with harder PAW data than usual, which can change the gradients at elements other than Bi by about a tenth.", "Spin–orbit coupling is left out, which can move the gradients at and beside Sn and Bi. In our tests it moved some heavy elements' by next to nothing, and Bi's in Bi₂Se₃ by over half."], "caution": "Some of these results are doubtful; see the notes after them.", "values": {"sites": {"Rb1": {"Vzz_1e21_V_per_m2": -2.67, "asymmetry": 0.56, "isotope": "87Rb", "quadrupole_coupling_size_MHz": 8.6, "highest_NQR_line_MHz": 4.52}, "Rb2": {"Vzz_1e21_V_per_m2": 2.03, "asymmetry": 0.32, "isotope": "87Rb", "quadrupole_coupling_size_MHz": 6.56, "highest_NQR_line_MHz": 3.34}, "Sn": {"Vzz_1e21_V_per_m2": 11.9, "asymmetry": 0.7}, "Bi": {"Vzz_1e21_V_per_m2": -70.3, "asymmetry": 0.36, "Vzz_axis": "at 88° to its shortest bond (to Sn)", "isotope": "209Bi", "quadrupole_coupling_size_MHz": 717, "highest_NQR_line_MHz": 118}}}, "structure": {"cell": {"a": 7.053, "b": 13.772, "c": 6.552}, "sites": [["Rb", "4d", 0.1134, 0.1634, 0.25], ["Rb", "4d", 0.336, 0.4883, 0.25], ["Sn", "4c", 0.5948, 0.25, 0], ["Bi", "4d", 0.166, 0.8893, 0.25]], "relaxed_in": "r²SCAN+rVV10", "starting_structure": "a calculated one, made by putting other elements into a structure from the Materials Project or the Crystallography Open Database and relaxing it with the learned potential PET-OMat"}, "ground_state": {"method": "r²SCAN+rVV10", "program": "dft", "energy_above_hull_meV_per_atom": 0, "magnetic_order": "none"}, "notes_on_the_results": {"notes": ["By Löwdin's projections, Bi's p orbital along the axis of Vzz holds 1.67 electrons, and the two across it 1.19 each on average. These counts move charge from anions to cations, so they compare only between sites with like neighbours, and to about 0.03 electron. In our tests such counts followed large changes of a gradient, but not always those of about 10%.", "At Rb1, Rb2 and Sn, a coarser mesh of k-points may change the gradient by up to a quarter, or by 0.04 × 10²¹ V/m² where it is small.", "The remaining notes are on the crystal's structure and ground state.", "The ground state's bands, in r²SCAN+rVV10, touch or overlap only slightly, and that functional can close a real gap."]}, "run_times": {"this_property": ["r²SCAN+rVV10 single point with electric field gradients, 2 runs (16 atoms, 800 eV cutoff): 97 s (320 k-points) and 1.8 min (144 k-points) on 16 vCPUs (Intel Xeon).", "r²SCAN+rVV10 single point (16 atoms, 144 k-points): 14 s on 16 vCPUs (AMD EPYC).", "Together these used 59 vCPU-minutes."]}}